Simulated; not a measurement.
{"formula": "Ba3W2O9", "space_group": "R-3c", "property": "relaxed structure and formation energy", "method": {"name": "r²SCAN", "program": "dft", "known_error": "On oxides and halides in our tests, it missed measured formation enthalpies by 0.07 eV per atom and volumes by 1% on average. Its competing phases and elements may have used one too. Put on one zero, their energies agreed within 0.13 meV per atom in nine of ten, but about one magnetic run in fifty ended in another state."}, "notes": ["A learned potential took the relaxation's first steps, and DFT finished it. No distortion of lower symmetry was looked for, except any that an order of spins or orbitals brings, so the crystal may be unstable against one.", "The values with spin–orbit coupling rest on a further run, with no atom moved. All the others leave it out.", "The hull is built from a list of measured and predicted phases of these elements, in the same method. Most of those were relaxed by a learned potential and then loosely by DFT, which in a few left the potential's cell as it was.", "In our tests the cohesive energies of 22 transition metals missed by 0.4 eV per atom on average, and a compound carries its elements' errors in proportion.", "A label such as O1 counts that element's sites, in the structure's order.", "The formation energy is relative to bcc Ba, bcc W and O₂ molecules.", "Our list of phases has no other structure of this formula, so none was compared.", "In a wide-gap oxide of Ti, V, Nb, Ta, Mo or W, the gap in r²SCAN is typically 0 to 15% below the measured edge of absorption, by our tests."], "values": {"formation_energy_eV_per_atom": -2.919, "energy_above_hull_meV_per_atom": 0, "cohesive_energy_eV_per_atom": 6.32, "band_gap_eV": 3.93, "gap_is_direct": false, "least_direct_gap_eV": 3.98, "density_g_per_cm3": 7.36, "volume_Å3_per_atom": 14.89, "magnetic_order": "none", "formation_energy_with_spin_orbit_eV_per_atom": -2.911, "band_gap_with_spin_orbit_eV": 3.88, "least_direct_gap_with_spin_orbit_eV": 3.92, "dimensions_of_bonding": 3, "is_polar": false, "nearest_neighbours_Å": {"W–O": 1.81, "Ba–O": 2.82}, "neighbours": {"Ba": "12 O at 2.82 to 3.03 Å [BaO₁₂ anticuboctahedron]", "W": "6 O (3 at 1.81 and 3 at 2.08 Å) [WO₆ octahedron, uneven bonds, angles 76 to 103°]", "O1": "2 W at 2.08 Å (90° apart) and 4 Ba (2 at 2.90 and 2 at 3.03 Å)", "O2": "1 W at 1.81 Å and 4 Ba at 2.82 to 3.00 Å"}, "shortest_distances_of_other_pairs_Å": {"W–W": 2.94, "Ba–W": 3.52}, "lowest_mixture_of_other_formulas": [{"formula": "Ba2WO5", "space_group": "Pnma", "share_of_atoms": 0.571, "formation_energy_eV_per_atom": -2.951, "structure_is_from": "the Materials Project"}, {"formula": "BaWO4", "space_group": "I4_1/a", "share_of_atoms": 0.429, "formation_energy_eV_per_atom": -2.875, "structure_is_from": "the Materials Project"}], "energy_above_that_mixture_meV_per_atom": 0}, "measured": ["Measured at an unlisted temperature: a = 10.136 Å and c = 13.968 Å (Poeppelmeier et al., Materials Research Bulletin 15, 339, 1980; COD 1525098). The relaxed volume is 0.6% larger. In the measured cell, the relaxed fractional coordinates put every atom within 0.13 Å of its measured place.", "Measured: volume 14.77 Å³/atom (diffraction).", "Measured: volume 14.80 Å³/atom (diffraction)."], "structure": {"cell": {"a": 10.158, "c": 13.996}, "sites": [["Ba", "18e", 0.3291, 0, 0.25], ["W", "12c", 0, 0, 0.145], ["O", "18e", 0.8549, 0, 0.25], ["O", "36f", -0.0014, 0.1604, 0.0897]], "relaxed_in": "r²SCAN", "before_relaxation": {"source": "a measured one from the Crystallography Open Database", "space_group": "R-3c", "cell": {"a": 10.136, "c": 13.968}, "sites": [["Ba", "18e", 0.3287, 0, 0.25], ["W", "12c", 0, 0, 0.1449], ["O", "18e", 0.8473, 0, 0.25], ["O", "36f", 0.0112, 0.1651, 0.0938]]}}, "notes_on_the_results": {"notes": ["Through its 12 O, Ba shares faces with 8 Ba and 4 W, and corners with 6 Ba and 4 W. Through its 6 O, W shares faces with 6 Ba and 1 W, and corners with 6 Ba.", "The relaxed crystal is itself among the listed phases, one from the Materials Project, and the Materials Project or the COD lists a sample in its space group.", "No moments survive from a start with parallel spins.", "The band gap is indirect, from Γ to a point near k = (0.26, 0.26, 0). The least direct gap lies at a point near k = (0.22, 0.09, 0.04). Here k is in the reciprocal axes of the conventional cell."]}, "run_times": {"relaxation_and_ground_state": ["r²SCAN single point, 3 runs (28 atoms): from 9 s (3×3×3 k-mesh) to 67 s (3×3×3 k-mesh, spin-polarised) on 4 vCPUs, summing to 1.8 min.", "r²SCAN relaxation (28 atoms, 3×3×3 k-mesh, 6 steps): 18 s on 4 vCPUs (AMD EPYC 9R45).", "r²SCAN single point with band energies, 3 runs (28 atoms, 3×3×3 k-mesh): from 12 s (bands at 15 k-points) to 24 s (bands at 30 k-points) on 4 vCPUs (AMD EPYC 9R45), summing to 54 s.", "r²SCAN+SOC single point with band energies (28 atoms, 3×3×3 k-mesh, bands at 11 k-points): 3 s on one H100 GPU.", "Together these used 12 vCPU-minutes and 3 s of an H100."]}}